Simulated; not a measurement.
{"formula": "CsK3U2Te6", "space_group": "C2/m", "property": "Bader charges", "method": {"name": "r²SCAN+rVV10, with Bader's analysis of the density", "program": "our DFT code", "known_error": "In our tests on over 100 crystals, our DFT code's and VASP's mean charges of an element differed by 0.01 e in the median, and by about 0.3 e at most, in perchlorates, where our DFT code's match a calculation with all the electrons."}, "notes": ["A Bader charge is not an oxidation state: in a salt it's usually smaller, and in an alloy it also counts how the atoms share the space.", "Our own script averages the atoms' charges, and gives any maximum of the density on a bond between two like atoms of a non-metal or metalloid to those atoms.", "Electrons between the atoms, as in an electride, count as an atom's unless the density has a maximum there.", "The values leave out spin–orbit coupling.", "The remaining notes are on the crystal's structure and ground state.", "A partly filled 5f shell has several states in r²SCAN, and a calculation can end in one that is up to 0.1 eV per atom above the lowest, with another gap and another ranking of the magnetic orders. In our tests, r²SCAN's volumes for metals with moments on uranium ran from 4% too small to 7% too large.", "DFT can miss strong correlation in the 5f bands of uranium, so the real states at the Fermi level may be quite different.", "The ground state's two gaps alone don't show whether spin–orbit coupling has inverted the bands.", "r²SCAN+rVV10 can give a metal moments that are too large, or that the real one lacks, and can choose the wrong order."], "caution": "The crystal's structure or ground state is in some doubt; see the notes after the results.", "values": {"mean_charges_e": {"Cs": 0.73, "K": 0.8, "U": 1.79, "Te": -1.12}, "mean_basin_volumes_Å3": {"Cs": 39.1, "K": 23.3, "U": 23.5, "Te": 52.2}}, "structure": {"cell": {"a": 7.981, "b": 14.05, "c": 8.882, "beta": 109.34}, "sites": [["Cs", "2a", 0, 0, 0], ["K", "2d", 0, 0.5, 0.5], ["K", "4g", 0, 0.3439, 0], ["U", "4h", 0, 0.1663, 0.5], ["Te", "4i", 0.2146, 0, 0.7032], ["Te", "8j", 0.2417, 0.1872, 0.2903]], "relaxed_in": "r²SCAN+rVV10", "starting_structure": "a calculated one, made by putting other elements into a structure from the Materials Project or the Crystallography Open Database and relaxing it with the learned potential PET-OMat"}, "ground_state": {"method": "r²SCAN+rVV10", "program": "our DFT code", "energy_above_hull_meV_per_atom": 9, "magnetic_order": "ferromagnetic", "kind_of_order_is_decided_in_this_method": false}, "notes_on_the_results": {"notes": ["The remaining notes are on the crystal's structure and ground state.", "The ground state's moments on uranium are the spins alone, without the orbital moments that spin–orbit coupling brings. The real moments on uranium, and their order, may be quite different, and in many such metals they vanish.", "The magnetic order is undecided, since an order that lay near or below parallel spins in rougher runs has no final run on this structure.", "The gap depends on the magnetic order: on the k-points of the final runs in r²SCAN+rVV10, an order with opposed spins at +13.5 meV per U has a gap of about 0.4 eV, where the given order has none.", "The ground state's bands, in r²SCAN+rVV10, touch or overlap only slightly, and that functional can close a real gap."]}, "run_times": {"this_property": ["Our DFT code, r²SCAN+rVV10 single point with Bader charges (24 atoms, 120 k-points, spin-polarised): 21 min on 32 vCPUs (AMD EPYC)."]}}